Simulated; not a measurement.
{"property": "core-level binding energies and their shifts (XPS)", "surface": "TiN(111), with a full layer of O in the places of the next N, and H on one O in three", "species": "What this step leaves on the surface.", "step": "First ligand exchange, on TiN(111), with a full layer of O in the places of the next N, and H on one O in three: ZnEt₂ binds at O–H and loses Et as C₂H₆", "equation": "O–H* + ZnEt₂ → O–ZnEt* + C₂H₆", "notation": "A star marks what is bound to the surface. Et is ethyl.", "molecules": ["ZnEt₂, diethylzinc (DEZ)", "C₂H₆, ethane"], "structure_from": "r²SCAN+rVV10 in our DFT code relaxed it, after a search with a learned potential. In that functional the step's energy is -1.89 eV, where a negative one is downhill. That doesn't show that the step occurs, and the product may have lower forms.", "series": ["Core levels after a step on several surfaces: ZnEt₂ binds at X–H and loses Et as C₂H₆, changing the surface"], "slab": "The slab was cut from the bulk crystal, with 7 atomic layers, of which 4 are Ti. The lowest 3 are held at the bulk's places. A held layer of O covers its back. Here its cell has 48 Ti, 36 N, 24 O, 8 H, Zn and 2 C in all, on 0.93 nm², which makes 1.08 of the added species per nm². The full, ordered layer is an idealised ending.", "definition": "A binding energy is the energy that takes one electron out of that atom's core shell, with the other electrons relaxed and the nuclei held, as in the main line of an X-ray photoelectron spectrum (XPS). It counts from the Fermi level. For a shift from a gas, the clean face's work function is added. A shift is this line less the other, so that a positive one is a higher binding energy. Its initial-state part is the change in the depth of the shell's Kohn–Sham level without a hole, and its final-state part is the rest, which is negative where the hole is better screened. Satellites, multiplets and vibrations are left out.", "method": "Plane-wave PAW DFT in VASP 6.6.1, in r²SCAN, RPBE and PBEsol, all on that one structure, with a cutoff of 450 eV, real-space projectors, Gaussian smearing of 0.15 eV, a shifted 3×3 mesh, and the Coulomb kernel cut off across the vacuum. The PAW files are Ti_sv, N_GW, O, H, Zn and C. Each energy is the difference of two self-consistent total energies, with and without the hole (ΔSCF). The hole is spherical and has no spin, and the rest of the core is frozen. The runs have no spin. The electron goes to the Fermi level. Our own classical correction, for a charge and its mirror image with the calculated dipole, takes out the repulsion of the hole's periodic images. Charges are Bader's, from critic2, and count the hole's own. They're only a rough guide to a shift, since a hole makes its atom's basin swell, and the border between two atoms of one element moves easily. So a species' gain of Bader electrons overstates what the hole draws from the slab, most of all where its atom is bonded to the surface. A bond here is a distance within about 0.4 Å of the sum of two covalent radii.", "scale": "The calculation gives only differences, so each functional is made to match one measured line of each element, which no shift depends on: Zn 2p3/2 at 1021.8 eV from the Fermi level in zinc (as given by the X-Ray Data Booklet); C 1s at 290.84 eV in CH4 gas (as given by Wang and Chong, 2025); O 1s at 539.9 eV in H2O gas (as given by Ozaki et al., 2016); N 1s at 405.52 eV in NH3 gas (as given by Jana and Herbert, 2023); Ti 2p3/2 at 453.8 eV from the Fermi level in titanium (as given by the X-Ray Data Booklet).", "known_errors": "Our lab check was on faces of metals, clean and with atoms or small molecules. r²SCAN missed 19 measured shifts of the substrate's own top atoms by 0.07 eV on average, or 20% of their mean size (RPBE by 0.06 eV and PBEsol by 0.06 eV), and by 0.1 at most, and had the right sign in 15 of the 15 of 0.2 eV or more. It missed 34 binding energies by 0.20 eV on average, or 0.05% (RPBE by 0.26 eV and PBEsol by 0.27 eV), and by 0.7 at most. In a change of those from one species or surface to another it missed by 0.29 eV, or 23% of the changes' mean size. That met our own marks. It had no case like this one, with such a species on this sort of substrate, so these values' errors may be larger. The scale of Zn and Ti is set in a metallic crystal, and carries over to other materials less well. On such scales r²SCAN's binding energies of gases were off from measurements by -0.1 to +0.1 eV for Sn, -1.2 to -0.3 eV for Ti, -1.1 to -0.3 eV for Cr, +0.3 to +0.4 eV for Fe and +0.2 to +0.9 eV for Co (at most 0.3%), and no other element was tested. A distance between such a line and another element's has that error too, and shifts between like compounds should be surer. On the molecules by which we chose the PAW files, r²SCAN's shifts differed on average from those of all-electron PySCF, whose whole core relaxes, by 0.14 eV for Zn (6%; 3 molecules; 0.29 eV in the final-state part alone), 0.05 eV for C (1%; 10 molecules; 0.03 eV in the final-state part alone), 0.03 eV for O (2%; 8 molecules; 0.05 eV in the final-state part alone), 0.04 eV for N (1%; 8 molecules; 0.02 eV in the final-state part alone) and 0.09 eV for Ti (3%; 3 molecules; 0.10 eV in the final-state part alone). In tests on Al, Cu or Ru, a line moved by 0.02 eV on average and 0.07 at most with the holes twice as far apart, at the same coverage (6 holes, in PBEsol); by 0.01 eV on average and 0.02 at most with a finer k-mesh (6 holes, in PBEsol); by 0.04 eV on average and 0.14 at most with a cutoff of 600 eV and exact projectors (6 holes, in r²SCAN). At the top of a tall species the holes' distance moved one by 0.11 eV. No thicker slab of a metal was tested. No shift of a surface species from a free molecule was checked against measurements, and such a one also has the error of the face's vacuum level. The lines are for this coverage, and include the field of the species in the other cells. In three PBEsol tests outside metals, a quarter of the coverage moved a line by 0.14 to 0.37 eV, or 14 to 27% of the species' change to the vacuum level. A line also depends on its structure: bonds 0.02 Å shorter moved one molecule's Hf 4f by 0.22 eV.", "substrate": {"about": "Its own lines are of a hole in a supercell of 128 atoms of the bulk crystal, at the slab's calculated lattice. The scales' crystals have lattices of their own, so even a pure metal's line can differ a little from the one that sets its scale.", "binding_energy_eV": {"Ti 2p3/2": {"r²SCAN": 454.73, "RPBE": 454.75, "PBEsol": 454.76}, "N 1s": {"r²SCAN": 397.22, "RPBE": 397.22, "PBEsol": 397.43}}, "clean_face's_work_function_eV": {"r²SCAN": 3.48, "RPBE": 3.35, "PBEsol": 3.56}, "work_function_with_the_species_in_r²SCAN_eV": 3.79}, "lines": [{"line": "Zn 2p3/2", "atom": "Zn1", "which_is": "Zn in C2H5Zn, bonded to C, and to 3 O of the surface", "atoms_like_it_with_itself": 1, "bond_lengths_ang": {"C": [1.93], "surface O": [1.96, 2.27, 2.27]}, "height_over_the_clean_face's_outermost_heavy_atom_ang": 1.3, "binding_energy_eV": {"r²SCAN": 1022.41, "RPBE": 1022.26, "PBEsol": 1022.23}, "shifts": [{"from": "free ZnEt2's Zn bonded to 2 C", "eV": {"r²SCAN": -2.53, "RPBE": -2.67, "PBEsol": -2.58}, "initial-state_part_in_r²SCAN_eV": -0.85, "final-state_part_in_r²SCAN_eV": -1.68}], "in_r²SCAN": {"bader_charge_without_and_with_the_hole_e": [1.04, 1.57], "species'_gain_of_bader_electrons_with_the_hole": 0.42, "correction_for_the_hole's_images_already_included_eV": -0.08}}, {"line": "C 1s", "atom": "C2", "which_is": "C in C2H5Zn, bonded to 2 H, C and Zn", "atoms_like_it_with_itself": 1, "bond_lengths_ang": {"H": [1.09, 1.09], "C": [1.53], "Zn": [1.93]}, "height_over_the_clean_face's_outermost_heavy_atom_ang": 3.1, "doubt": "With a hole in every cell the work function is under 2 eV, so the species probably draws too many electrons. In one such test, putting the holes twice as far apart cut those by 30%, and the line by 0.11 eV.", "binding_energy_eV": {"r²SCAN": 284.6, "RPBE": 284.63, "PBEsol": 284.67}, "shifts": [{"from": "free ZnEt2's C bonded to 2 H, C and Zn", "eV": {"r²SCAN": -1.38, "RPBE": -1.45, "PBEsol": -1.39}, "initial-state_part_in_r²SCAN_eV": -0.04, "final-state_part_in_r²SCAN_eV": -1.34}], "in_r²SCAN": {"bader_charge_without_and_with_the_hole_e": [-0.3, -1.12], "species'_gain_of_bader_electrons_with_the_hole": 0.44, "correction_for_the_hole's_images_already_included_eV": -0.25}}, {"line": "C 1s", "atom": "C3", "which_is": "C in C2H5Zn, bonded to 3 H and C", "atoms_like_it_with_itself": 1, "bond_lengths_ang": {"H": [1.09, 1.1, 1.1], "C": [1.53]}, "height_over_the_clean_face's_outermost_heavy_atom_ang": 3.1, "doubt": "With a hole in every cell the work function is under 2 eV, so the species probably draws too many electrons. In one such test, putting the holes twice as far apart cut those by 30%, and the line by 0.11 eV.", "binding_energy_eV": {"r²SCAN": 285.69, "RPBE": 285.64, "PBEsol": 285.61}, "shifts": [{"from": "free ZnEt2's C bonded to 3 H and C", "eV": {"r²SCAN": -1.2, "RPBE": -1.34, "PBEsol": -1.25}, "initial-state_part_in_r²SCAN_eV": 0.01, "final-state_part_in_r²SCAN_eV": -1.21}], "in_r²SCAN": {"bader_charge_without_and_with_the_hole_e": [-0.03, -1.11], "species'_gain_of_bader_electrons_with_the_hole": 0.39, "correction_for_the_hole's_images_already_included_eV": -0.2}}, {"line": "O 1s", "atom": "O4", "which_is": "surface O bonded to 3 Ti, and to Zn of the species", "atoms_like_it_with_itself": 3, "bond_lengths_ang": {"Ti": [2.01, 2.02, 2.02], "species Zn": [2.27]}, "height_over_the_clean_face's_outermost_heavy_atom_ang": -0.1, "binding_energy_eV": {"r²SCAN": 530.36, "RPBE": 530.25, "PBEsol": 530.46}, "in_r²SCAN": {"bader_charge_without_and_with_the_hole_e": [-1.27, -0.83], "range_of_the_like_atoms'_initial-state_shifts_from_this_one_eV": [0.0, 0.16], "correction_for_the_hole's_images_already_included_eV": -0.01}}], "agreement_of_the_functionals": {"shifts_whose_sign_they_agree_on": 3, "shifts_whose_sign_they_disagree_on": 0, "their_mean_span": "0.12 eV, or 7% of the shifts' mean size"}, "clean_face's_top_atoms'_binding_energies_in_r²SCAN_eV": ["O bonded to H and 3 Ti, 0.0 Å deep: 532.67", "O bonded to 3 Ti, 0.1 Å deep: 530.14"], "structure": {"about": "In Å, with z along the outward normal. The atoms with lines are numbered, and the rest of the species and the slab's nearest atoms follow.", "cell_ang": [[10.347, 0.0, 0.0], [-5.174, 8.961, 0.0], [0.0, 0.0, 24.0]], "atoms": ["Zn1 0.00 0.00 0.00", "C2 -0.38 0.65 1.78", "C3 -1.15 1.97 1.72", "O4 -1.78 0.20 -1.40", "H -1.38 2.36 2.72", "H -0.57 2.74 1.21", "H -2.11 1.85 1.20", "H -0.96 -0.10 2.32", "H 0.56 0.78 2.32", "O 0.70 -1.21 -1.37", "Ti -0.95 1.65 -2.52", "Ti -3.50 0.27 -2.45", "Ti -1.02 -1.33 -2.50", "H -1.81 3.14 -0.38", "O 0.72 1.63 -1.40", "N -0.12 0.20 -3.68", "N -2.72 -1.29 -3.65", "N -2.71 1.71 -3.65", "O -1.84 3.19 -1.34", "O -1.85 -2.78 -1.45", "Ti 1.66 0.22 -2.49", "O -4.42 -1.29 -1.33", "O -4.42 1.69 -1.45", "H -4.43 -1.29 -0.37", "Ti -1.86 0.21 -4.90", "O 0.74 4.67 -1.45"]}, "run_times": ["the ground state of a slab in VASP, in PBEsol and then RPBE and then r²SCAN (119 atoms): 1,870 s on 16 vCPUs (Intel Xeon).", "a core hole of a slab in VASP, in PBEsol and then RPBE and then r²SCAN, 4 runs (119 atoms): 2,941 to 5,183 s each on 16 vCPUs (AMD EPYC, Intel Xeon)."]}